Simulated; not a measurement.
{"formula": "LuCu4Al", "space_group": "Cmmm", "property": "relaxed structure and formation energy", "method": {"name": "r²SCAN", "program": "dft", "known_error": "On alloys and other crystals with few anions or none in our tests, it missed measured formation enthalpies by 0.05 eV per atom and volumes by 1.5% on average. Its competing phases and elements may have used any of our builds. Put on one zero, their energies agreed within 0.13 meV per atom in nine of ten, but about one magnetic run in fifty ended in another state."}, "notes": ["A learned potential took the relaxation's first steps, and DFT finished it. No distortion of lower symmetry was looked for, except any that an order of spins or orbitals brings, so the crystal may be unstable against one.", "The hull is built from a list of measured and predicted phases of these elements, in the same method. Most of those were relaxed by a learned potential and then loosely by DFT, which in a few left the potential's cell as it was.", "In our tests the cohesive energies of 22 transition metals missed by 0.4 eV per atom on average, and a compound carries its elements' errors in proportion.", "The states at the Fermi level are averaged over about 0.1 eV.", "A label such as Cu1 counts that element's sites, in the structure's order.", "The formation energy is relative to hcp Lu (ferromagnetic in r²SCAN, unlike the real metal; the moments lower that metal by about 25 meV per Lu atom), fcc Cu and fcc Al.", "Our list of phases has no other structure of this formula, so none was compared."], "structure": {"cell": {"a": 5.009, "b": 8.556, "c": 4.096}, "sites": [["Lu", "2a", 0, 0, 0], ["Cu", "4f", 0.25, 0.25, 0.5], ["Cu", "4i", 0, 0.3325, 0], ["Al", "2c", 0.5, 0, 0.5]], "relaxed_in": "r²SCAN", "before_relaxation": {"source": "a calculated one, made by putting other elements into a structure from the Materials Project or the Crystallography Open Database and relaxing it with the learned potential PET-OMat", "space_group": "Cmmm", "cell": {"a": 5.047, "b": 8.609, "c": 4.129}, "sites": [["Lu", "2a", 0, 0, 0], ["Cu", "4f", 0.25, 0.25, 0.5], ["Cu", "4i", 0, 0.3344, 0], ["Al", "2c", 0.5, 0, 0.5]]}}, "values": {"formation_energy_eV_per_atom": -0.318, "energy_above_hull_meV_per_atom": 0, "cohesive_energy_eV_per_atom": 4.23, "band_gap_eV": 0.0, "states_at_fermi_level_per_eV_per_atom": 0.45, "unenhanced_sommerfeld_coefficient_mJ_per_K2_per_mol_of_atoms": 1.06, "density_g_per_cm3": 8.63, "volume_Å3_per_atom": 14.63, "magnetic_order": "none", "dimensions_of_bonding": 3, "is_polar": false, "nearest_neighbours_Å": {"Cu–Al": 2.48, "Lu–Cu": 2.85}, "neighbours": {"Lu": "14 Cu (2 at 2.85, 4 at 2.89 and 8 at 3.22 Å) and 4 Al at 3.24 Å", "Cu1": "2 Al at 2.48 Å, 6 Cu at 2.50 Å and 4 Lu at 3.22 Å [icosahedron]", "Cu2": "2 Al at 2.50 Å, 7 Cu (4 at 2.50, 1 at 2.87 and 2 at 2.88 Å) and 3 Lu (1 at 2.85 and 2 at 2.89 Å)", "Al": "8 Cu (4 at 2.48 and 4 at 2.50 Å) and 4 Lu at 3.24 Å [icosahedron]"}, "lowest_mixture_of_other_formulas": [{"formula": "LuCu5Al", "space_group": "Pnma", "share_of_atoms": 0.622, "formation_energy_eV_per_atom": -0.273, "structure_is_by_analogy": true}, {"formula": "Lu6Cu16Al7", "space_group": "Fm-3m", "share_of_atoms": 0.322, "formation_energy_eV_per_atom": -0.407, "structure_is_by_analogy": true}, {"formula": "LuCu4", "space_group": "C2/m", "share_of_atoms": 0.056, "formation_energy_eV_per_atom": -0.222, "structure_is_by_analogy": true}], "energy_above_that_mixture_meV_per_atom": -5}, "notes_on_the_results": {"notes": ["The relaxed crystal is itself among the listed phases, one built by analogy with a form of CeCu₄Al.", "No lower state came from starting with parallel spins."]}, "run_times": {"relaxation_and_ground_state": ["The learned potential PET-MAD, first guess at the structure, which DFT may not use (6 atoms): 20 s on 4 vCPUs (AMD EPYC).", "r²SCAN single point, 5 runs (6 atoms): from 11 s (360 k-points, light settings) to 25 s (1,000 k-points) on 4 vCPUs (Intel Xeon), summing to 1.7 min.", "r²SCAN relaxation (6 atoms, 480 k-points, 5 steps): 17 s on 4 vCPUs (Intel Xeon).", "r²SCAN relaxation (6 atoms, 1,000 k-points, 4 steps): 12 s on 16 vCPUs (Intel Xeon).", "r²SCAN single point with band energies (6 atoms, 504 k-points, bands at 393 k-points): 8 s on 16 vCPUs (Intel Xeon).", "Together these used 15 vCPU-minutes."]}}